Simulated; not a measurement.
{"what": "Modifying a surface, as before an etch: added HF, on bare rutile TiO₂(110)", "coverage": "6 HF molecules in the cell, which is 5.2 per nm², or 1 for each (1×1) cell of the unreconstructed face", "series": "The coverage changes, through 1, 2, 3, 4, 6 and 9 in the cell.", "method": "Plane-wave PAW DFT in our DFT code, with a smooth cutoff centred on 570 eV, a Γ-centred 2×2 mesh, a dipole correction, and Gaussian smearing of 0.02 eV, extrapolated to zero. Slabs and gases were relaxed in r²SCAN+rVV10. RPBE, rev-vdW-DF2 and HSE06 are single points on the r²SCAN+rVV10 structures and lattice, and of those only rev-vdW-DF2 has dispersion. The cell keeps the untreated lattice, so a modified layer can be strained. Energies have no zero-point, thermal or spin–orbit terms, and none is a barrier. Each slab's energy had a search for lower electronic states, spin-polarised ones included (a lighter one in HSE06). Each gas is the lowest of a few shapes, in each functional's own lowest spin, which needn't be the measured ground state.", "starting_surface": "Ti₃₆H₁₂O₇₈, over 114.8 Å². The slab was cut from the bulk crystal, with 3 trilayers, of which the lowest is held. Its back has split water, which stands in for the crystal below. Binding on this face swings with the number of layers. On the bare slab, split water is bound about 0.1 eV (8%) more strongly than the mean for six and seven layers, and NH₃ within 2% of it. The slab's highest filled level lies in its lower half, about 0.3 eV inside the upper half's gap.", "search": "Basin hopping with short anneals, on the learned potentials PET-MAD-XS and PET-MAD-S (1.6), which have no spin, tried 16,285 structures, with the added atoms on the surface, in its bonds and beneath it. From the lowest, 400 more were tried on another learned potential. The lowest structures at a lower coverage (repeated at other sites) and with other added elements were also tried here, first on a learned potential. The surface's own atoms could move, but none was added or lost. A structure didn't count if a molecule had come off (but for a hydride that hydrogen bonds hold), if two like added atoms had bonded, if one lay among the held atoms, or if it stood over 6 Å above the starting top. DFT calculated 20 of them and relaxed 14, with PET-MAD-S choosing the optimiser's steps. The lowest in this cell needn't be the real surface's form, nor one that it can reach.", "known_errors": "This surface's values haven't been checked against measurements. On elemental metals, r²SCAN+rVV10 overbound 14 measured adatoms by a mean 12% of their bonds (0.41 eV), and RPBE erred by 5%. Against nine measured enthalpies of reactions among main-group gases, the bare electronic energies were off by a mean 2% (0.16 eV) in r²SCAN+rVV10, 8% in RPBE, 5% in rev-vdW-DF2 and 2% in HSE06. Against four of tungsten's fluorides, which also lack spin–orbit coupling, r²SCAN+rVV10 overbound by a mean 7% (0.9 eV). Removal energies haven't been checked against measurements, and aren't etch rates. They can jump by several eV between coverages, with how well the hole heals. Of about 1,600 whose remaining atoms another calculation also reached, a fifth were over 10% lower with the rest in its lowest known form. RPBE's removal energies can be far below the others'. In one test each on Si, TiN and HfO₂, relaxing the slabs in RPBE at its own volume raised them by 1, 5 and 19% (up to 0.65 eV), which closed under a fifth of that difference. A second search, twice as hard and from another seed, ended over 0.05 eV a cell above or below the first in 3 of 78 plain overlayers, and in 33 of 76 rebuilt layers. Those 33 differed by a median 3% of the mean reaction energy (0.04 eV), and four by over 10%. On the same structures and one k-point, VASP differed from our DFT code by a mean 0.7% in both 173 reaction energies (0.01 eV) and 100 removal energies (0.03 eV). Lower structures can still have been missed. A rebuilt layer's shift of levels depends on the structure that its search ended in, which all the methods share. In 76 such layers a second search moved it by a mean 22% (0.24 eV) in r²SCAN+rVV10, and by up to 2 eV, with a change of sign. It moved 78 plain overlayers' shifts by a mean 4%, and seven of those by 0.05 to 0.5 eV.", "lowest_structure_in_r²SCAN+rVV10": "Back bonds broken in the cell: 6. Added atoms that lie beneath a neighbour, other than H on N, O or a halogen: 0. Still whole: 0 of the 6 HF. New bonds among the surface's own atoms: 3 Ti–O. Formed, and still on the surface: 3 H₂O (3 bonded to an atom of the surface).", "reaction_energies_eV (negative is downhill)": [{"reaction": "HF(g) → HF(surface, split or whole)", "mean_from_the_starting_surface": {"r²SCAN+rVV10": -1.54, "RPBE": -0.84, "rev-vdW-DF2": -1.32, "HSE06": -1.23}, "methods_on_its_sign": "they agree", "mean_from_4_to_6_in_the_cell": {"r²SCAN+rVV10": -1.36, "RPBE": -0.66, "rev-vdW-DF2": -1.15, "HSE06": -1.04}}], "taking_off_an_atom": {"about": "The energy to take one atom of the surface into the gas, alone or with ligands from within 5 Å. PET-MAD-S ranked up to 12 unlike atoms that have enough within that reach, mostly with only their own and the nearest others, and DFT relaxed what the easiest of those left behind. That had no further search, so each value is an upper bound on its reaction's energy in this cell. A lone atom was taken from a modified site. Bonds and moves are net changes, since a like atom can drop into the hole. Only these products were tried.", "from_this_surface": [{"leaves_as": "TiF₄(g)", "its_unpaired_electrons_in_r²SCAN+rVV10": 0, "energy_eV": {"r²SCAN+rVV10": 5.7, "RPBE": 2.19, "rev-vdW-DF2": 4.65, "HSE06": 4.44}, "methods_on_the_sign": "they agree", "bonds_cut": {"Ti–O": 5, "Ti–F": 4}, "net_bonds_gained_by_the_rest": {"Ti–O": -1}, "its_ligands": "It had 1 of its 4 ligands, and took 3 from other atoms.", "atoms_tried": 10, "largest_move_of_the_rest_Å": 0.66}, {"leaves_as": "H₂O(g)", "its_unpaired_electrons_in_r²SCAN+rVV10": 0, "energy_eV": {"r²SCAN+rVV10": 1.22, "RPBE": 0.39, "rev-vdW-DF2": 1.03, "HSE06": 0.88}, "methods_on_the_sign": "they agree", "bonds_cut": {"Ti–O": 1}, "its_ligands": "It had 2 of its 2 ligands already.", "atoms_tried": 12, "largest_move_of_the_rest_Å": 0.17}]}, "the_modified_layer": {"about": "All in r²SCAN+rVV10, as means over each group. For the surface's own atoms, two numbers are the values before and after the modification. Bonds are judged by distance. A back bond joins two of the starting surface's atoms, other than H and terminal groups, and counts as broken once it's 25% longer or another atom has gone into it. ICOHP (more negative for a stronger covalent bond, and not a bond energy) and the bond order ICOBI come from our DFT code's own, still provisional projection, and compare only between bonds of the same elements. Bader's charges are left out where their basins are in doubt. Löwdin's depend on the projection, and show only trends.", "added_atoms": [{"atoms": "3 F, bonded to 2 Ti", "height_over_those_Å": 1.23, "Bader_charge_e": -0.72, "Löwdin_charge_e": -0.48, "F–Ti": {"length_Å": 1.988, "ICOHP_eV": -3.24, "ICOBI": 0.38}}, {"atoms": "3 F, bonded to 1 Ti", "height_over_those_Å": 1.82, "Bader_charge_e": -0.67, "Löwdin_charge_e": -0.45, "F–Ti": {"length_Å": 1.828, "ICOHP_eV": -5.26, "ICOBI": 0.74}}, {"atoms": "6 H, bonded to 1 O", "height_over_those_Å": 0.25, "Bader_charge_e": 0.63, "Löwdin_charge_e": 0.43, "H–O": {"length_Å": 0.974, "ICOHP_eV": -9.17, "ICOBI": 0.76}}], "lowest_and_highest_added_atom_over_the_starting_top_Å": [-0.03, 1.09], "mean_distance_to_the_nearest_like_added_atom_Å": {"H": 1.56, "F": 3.43}, "the_surface's_atoms": [{"atoms": "3 O, bonded to 2 H of the added atoms", "rise_Å": 0.77, "Bader_charge_e": [-1.04, -1.2], "change_of_Löwdin_charge_e": -0.08, "back_bonds_an_atom": {"before": 2.0, "kept": 0.0, "broken": 2.0, "new": {"Ti": 1.0}}}, {"atoms": "9 Ti, bonded to 1 F of the added atoms", "rise_Å": -0.04, "Bader_charge_e": [2.33, 2.38], "change_of_Löwdin_charge_e": 0.04, "back_bonds_an_atom": {"before": 5.7, "kept": 5.0, "broken": 0.7}, "kept_back_bonds": {"to": "O", "length_Å": [1.978, 1.954], "ICOHP_eV": [-4.09, -4.25], "ICOBI": [0.605, 0.629]}}], "broken_back_bonds_in_the_cell": 6}, "levels_eV": {"about": "The edges are the highest filled and lowest empty levels on the mesh, from the vacuum over the top face. The whole slab's are often states of its untreated back, so the upper half's take only levels with a third or more of their weight above about the starting slab's middle, and can jump by 1 eV or more as a level crosses that share. They are a thin slab's, which may be surface states, and aren't the bulk's ionisation energy or electron affinity.", "edges": {"r²SCAN+rVV10": {"before": {"whole_slab": [-7.53, -5.29], "upper_half": [-7.93, -5.29]}, "after": {"whole_slab": [-7.36, -5.15], "upper_half": [-7.36, -4.98]}}, "HSE06": {"before": {"whole_slab": [-8.27, -4.87], "upper_half": [-8.65, -4.87]}, "after": {"whole_slab": [-8.13, -4.76], "upper_half": [-8.13, -4.58]}}}, "rise_of_the_vacuum_level_over_the_held_atoms'_potential": {"r²SCAN+rVV10": -0.07, "RPBE": -0.03, "rev-vdW-DF2": -0.09, "HSE06": -0.05}}, "other_structures": {"others_that_r²SCAN+rVV10_relaxed_to_within_0.01_to_0.2_eV_a_cell": 4, "some_with_other_sites_or_bonds (which needn't be the next lowest)": [{"r²SCAN+rVV10_energy_above_this_one_eV_a_cell": 1.12, "added_atoms": "5 F bonded to 1 Ti; 5 H bonded to 1 O; 1 F bonded to 1 H and 1 Ti; 1 H bonded to 1 F. Broken bonds of the surface's own: 0."}]}, "structure": {"about": "Relaxed in r²SCAN+rVV10, in Cartesian Å, and without its 84 deepest atoms.", "cell": [[10.972, 0.0, 0.0], [3.312, 10.46, 0.0], [0.0, 0.0, 30.0]], "added": ["H 2.74 0.82 13.17", "H 8.64 6.41 13.09", "H 3.33 2.27 13.09", "H 12.87 9.23 13.08", "H 9.06 7.91 13.08", "H 12.48 7.72 13.05", "F 7.28 5.30 12.72", "F 14.24 10.33 12.72", "F 4.68 3.37 12.71", "F 11.46 4.35 12.07", "F 6.67 0.87 12.06", "F 5.25 7.84 12.05"], "others": ["O 12.15 8.61 12.85", "O 9.37 7.02 12.84", "O 2.56 1.71 12.84", "O 7.63 9.56 12.00", "O 9.07 2.60 12.00", "O 2.84 6.13 12.00", "Ti 7.12 5.25 10.91", "Ti 4.82 3.44 10.89", "Ti 3.39 10.40 10.89", "O 10.00 8.86 10.87", "O 9.02 0.12 10.87", "O 5.23 5.37 10.86", "O 5.27 10.30 10.85", "O 11.45 1.89 10.85", "O 11.47 6.80 10.85", "O 2.81 3.61 10.85", "Ti 10.19 3.43 10.84", "Ti 7.96 1.77 10.84", "O 6.71 3.31 10.84", "O 9.14 5.08 10.83", "Ti 1.75 5.25 10.83", "Ti 3.97 6.93 10.81", "Ti 8.73 10.43 10.81", "Ti 6.53 8.72 10.81", "O 7.58 7.11 10.78", "O 4.36 1.57 10.77", "O 2.92 8.55 10.76", "Ti 11.87 8.76 10.68", "Ti 2.36 1.77 10.67", "Ti 9.59 6.91 10.66", "O 9.08 2.59 9.53", "O 2.87 6.06 9.52", "O 11.46 4.35 9.52", "O 6.71 0.84 9.52", "O 7.63 9.57 9.51", "O 5.25 7.83 9.51", "O 7.17 5.22 8.85", "O 4.76 3.49 8.85", "O 0.01 0.00 8.84", "O 11.91 8.71 8.83", "O 2.39 1.74 8.83", "O 9.55 6.98 8.82"]}, "run_times": ["r²SCAN+rVV10 relaxation of the starting surface in our DFT code, with other functionals' single points (126 atoms): 2,396 s on 16 vCPUs (Intel Xeon).", "r²SCAN+rVV10 relaxations of a gas in our DFT code, with other functionals' single points, 3 runs (2 to 5 atoms): 167 to 1,851 s each on 8 vCPUs (AMD EPYC).", "relaxations with the treatment undone, on the learned potential PET-MAD-S (1.6): 32 s on 16 vCPUs (Intel Xeon).", "HSE06 single points in our DFT code, from r²SCAN+rVV10's states, 2 runs (126 to 138 atoms): 1,237 to 4,960 s each on 32 vCPUs (Intel Xeon).", "basin hopping on the learned potentials PET-MAD-XS and PET-MAD-S (1.6), 2 runs (138 atoms): 2,862 to 3,098 s each on 16 vCPUs (AMD EPYC).", "random changes to structures, with no calculation, 2 runs: 9 to 14 s each on 4 vCPUs (AMD EPYC, Intel Xeon).", "relaxations with a learned potential, and not DFT, 5 runs (138 atoms): 3 to 43 s each on one shared H100.", "r²SCAN+rVV10 relaxations of a coverage's candidates in our DFT code, with other functionals' single points (138 atoms): 7,613 s on 16 vCPUs (Intel Xeon).", "r²SCAN+rVV10 relaxations of the surfaces that products leave behind, in our DFT code, with other functionals' single points (133 atoms): 4,893 s on 16 vCPUs (Intel Xeon)."]}